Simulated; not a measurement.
{"formula": "ZnS", "space_group": "P3m1", "property": "effective masses", "method": {"name": "r²SCAN without spin–orbit coupling or phonons, as the bare bands' conductivity masses, averaged over each edge's carriers at 300 K", "program": "The DFT code and BoltzTraP2 26.3.1", "known_error": "In our tests against HSE06 with spin–orbit coupling, r²SCAN's mean masses were 8% off for the electrons of 12 semiconductors and 13% off for the holes of nine, which were mostly too light."}, "notes": ["A carrier's mass is the harmonic mean over directions.", "The distance to the next band is the least at one k-point, among the states within 0.1 eV of the edge.", "Spin–orbit coupling splits a degenerate valence top, and can make the holes' density-of-states mass lighter.", "The remaining notes are on the crystal's structure and ground state.", "The gap in r²SCAN is typically 20 to 30% too narrow, by our tests."], "structure": {"cell": {"a": 3.809, "c": 43.622}, "sites": [["Zn", "1a", 0, 0, 0], ["Zn", "1a", 0, 0, 0.143], ["Zn", "1a", 0, 0, 0.2861], ["Zn", "1a", 0, 0, 0.5003], ["Zn", "1a", 0, 0, 0.7144], ["Zn", "1b", "1/3", "2/3", 0.0714], ["Zn", "1b", "1/3", "2/3", 0.2145], ["Zn", "1b", "1/3", "2/3", 0.3575], ["Zn", "1b", "1/3", "2/3", 0.6431], ["Zn", "1b", "1/3", "2/3", 0.8572], ["Zn", "1c", "2/3", "1/3", 0.4289], ["Zn", "1c", "2/3", "1/3", 0.5718], ["Zn", "1c", "2/3", "1/3", 0.7858], ["Zn", "1c", "2/3", "1/3", 0.9287], ["S", "1a", 0, 0, 0.0535], ["S", "1a", 0, 0, 0.1966], ["S", "1a", 0, 0, 0.3397], ["S", "1a", 0, 0, 0.5539], ["S", "1a", 0, 0, 0.7679], ["S", "1b", "1/3", "2/3", 0.125], ["S", "1b", "1/3", "2/3", 0.2681], ["S", "1b", "1/3", "2/3", 0.411], ["S", "1b", "1/3", "2/3", 0.6966], ["S", "1b", "1/3", "2/3", 0.9108], ["S", "1c", "2/3", "1/3", 0.4823], ["S", "1c", "2/3", "1/3", 0.6253], ["S", "1c", "2/3", "1/3", 0.8393], ["S", "1c", "2/3", "1/3", 0.9822]], "relaxed_in": "r²SCAN", "starting_structure": "a calculated one from the Materials Project"}, "values": {"electron_mass_mₑ": 0.22, "electron_masses_by_direction_mₑ": {"in the ab plane": 0.21, "along c": 0.23}, "electron_density_of_states_mass_mₑ": 0.2, "effective_density_of_conduction_states_at_300_K_per_cm3": 2.3e+18, "conduction_bottom_at": "Γ", "distance_to_the_next_conduction_band_eV": 0.04, "hole_mass_mₑ": 1.3, "hole_masses_by_direction_mₑ": {"in the ab plane": 1.1, "along c": 2.6}, "hole_density_of_states_mass_mₑ": 1.8, "effective_density_of_valence_states_at_300_K_per_cm3": 6e+19, "valence_top_at": "Γ", "distance_to_the_next_valence_band_eV": 0.0}, "measured": ["Measured on ZnS (hexagonal (C6v)): electron mass 0.28 m_e (single crystal).", "Measured on ZnS (wurtzite, P63mc): electron mass 0.28 m_e (in the basal plane).", "Measured on ZnS (wurtzite, P63mc): electron mass 0.28 m_e (along c).", "Measured on ZnS (F-43m): electron mass 0.2 m_e (infrared cyclotron resonance in pulsed fields).", "Measured on ZnS (phase not stated): electron mass 0.28 m_e (at Γ).", "Measured on ZnS (phase not stated): hole mass 0.58 m_e (300 K, zincblende and wurtzite not distinguished).", "Measured on ZnS (phase not stated): hole mass 0.49 m_e (in the basal plane).", "Measured on ZnS (wurtzite, P63mc): hole mass 1.4 m_e (along c, A valence band).", "Measured on ZnS (α, P63mc): hole mass 0.5 m_e (in the basal plane).", "Measured on ZnS (phase not stated): hole mass 1.4 m_e (along c).", "Measured on ZnS (wurtzite, P63mc): hole mass 0.6 m_e."], "ground_state": {"method": "r²SCAN", "program": "dft", "energy_above_hull_meV_per_atom": 0, "magnetic_order": "none"}, "notes_on_the_results": {"notes": ["Two bands meet at the valence top."]}, "run_times": {"this_property": ["r²SCAN single point with band energies, 6 runs (28 atoms, 36 k-points): from 17 s (bands at 16 k-points) to 1.8 min (bands at 320 k-points) on 16 vCPUs (AMD EPYC), summing to 5.6 min.", "BoltzTraP2, band interpolation and Boltzmann transport (28 atoms, 21 bands, 183 irreducible k-points): 13 s on 4 vCPUs (Intel Xeon).", "Together these used 90 vCPU-minutes."]}}